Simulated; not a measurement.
{"formula": "CaHfS3", "space_group": "Pnma", "property": "point defect", "of": {"defect": "interstitial Ca"}, "method": {"name": "r²SCAN supercell at one k-point, searched from several starting structures in PBEsol, corrected for its size, and set against HSE06's band edges", "program": "VASP 6.6.1, with our DFT code for the band edges and the permittivity, and pydefect 0.10.1 for the correction", "known_error": "This sort of defect wasn't checked systematically, but donors' levels deeper than 0.1 eV were 0.4 eV from measured ones on average, and anion vacancies' 0.6 eV; formation energies were 0.5 eV off for Schottky and Frenkel pairs, nearly all in halides, and a like calculation of neutral oxygen vacancies was 0.8 eV off."}, "notes": ["Charges from +2 to 0 were calculated, in a supercell of 60 atoms whose images lie 9.6 Å apart. There, at one mean-value k-point, away from Γ, VASP relaxed six defect structures with PBEsol, and then, with r²SCAN, the best at each charge that the defect held. A relaxation stops, often at its first step in the second functional, once it is predicted to gain under 4 meV more in the first or 8 meV in the second, and that gain is counted. One that runs out of steps may have up to 50 meV left. The size correction (after Kumagai and Oba) uses a static permittivity of 32 to 34 by axis.", "Only its likeliest places were calculated, so a lower one may have been missed. Only the nearest neighbours are listed, so longer bonds may be left out.", "The remaining notes are on the crystal's structure and ground state.", "The gap in r²SCAN is typically 20 to 30% too narrow, by our tests."], "caution": "Some of these results are doubtful; see the notes after them.", "values": {"host_band_gap_eV": 2.34, "stable_charges": [2, 1, 0], "further_charges_may_be_stable": true, "transition_levels": [{"charges": "+2/+1", "above_valence_band_eV": 2.32, "below_conduction_band_eV": 0.02, "kind": "shallow donor"}, {"charges": "+1/0", "above_valence_band_eV": 2.33, "below_conduction_band_eV": 0.01, "kind": "shallow donor"}], "formation_energy_with_fermi_level_at_valence_band_top_eV": {"+2": -0.83, "+1": 1.49, "0": 3.82}, "formation_energy_with_fermi_level_in_mid_gap_eV": 1.51, "growth_for_these_energies": {"favours_the_defect": "most", "chemical_potentials_from_elements_at_0_K_eV": {"Ca": -3.09}, "in_equilibrium_with": ["the phases into which the crystal would decompose, in its place", "solid HfS₂ from the Materials Project", "solid CaHf₄S₈ (structure by analogy)"]}, "opposite_growth": {"chemical_potentials_from_elements_at_0_K_eV": {"Ca": -4.87}, "in_equilibrium_with": ["the phases into which the crystal would decompose, in its place", "solid HfS₂ from the Materials Project", "solid Ca₆HfS₈ (structure by analogy)", "solid HfS₃ from the Materials Project"], "adds_to_formation_energy_eV": 1.78}}, "structure": {"cell": {"a": 6.999, "b": 9.562, "c": 6.533}, "sites": [["Ca", "4c", 0.0908, 0.25, 0.4681], ["Hf", "4a", 0, 0, 0], ["S", "4c", 0.4672, 0.25, 0.622], ["S", "8d", 0.1911, 0.5616, 0.6841]], "relaxed_in": "r²SCAN", "starting_structure": "a calculated one from the Materials Project"}, "ground_state": {"method": "r²SCAN", "program": "our DFT code", "energy_above_hull_meV_per_atom": 30, "magnetic_order": "none"}, "notes_on_the_results": {"notes": ["Aligned by the mean electrostatic potential, HSE06's valence-band top lies 0.33 eV below r²SCAN's, and its conduction-band bottom 0.17 eV above r²SCAN's, whose gap is 1.85 eV with the supercell's settings. These values leave out spin–orbit coupling, which narrows the ground state's gap by 0.06 eV. Unless it is said below, a deep level stays put while those edges move, so its depth changes by that edge's shift.", "The level (+2/+1) is shallow: no deeper state of its electron was found by a search that began in PBEsol, and a hydrogen-like model with a calculated band mass of 0.49 free-electron masses binds it by roughly 0.024 eV. The level (+1/0) is shallow: no deeper state of its electron was found by a search that began in PBEsol, and a hydrogen-like model with a calculated band mass of 0.49 free-electron masses binds it by under 0.01 eV.", "At a charge of +2, it has 6 S at 2.57 to 3.11 Å and 1 Ca at 3.04 Å, and one Ca atom has moved 1.0 Å away from it.", "These energies put the crystal 30 meV per atom above its competing phases of other formulas, which is within the functional's error, so it is taken as level with them, which narrows the chemical potentials' range or fixes them. From its element at 0 K, whatever else that would form, it costs 3.09 eV less.", "No run was made at a negative charge, since the search stops where PBEsol shows no level of the defect's own for more electrons, so such a state isn't ruled out.", "With the Fermi level less than 0.42 eV above the valence-band top its energy is below zero, so it would form until it had pushed the Fermi level back."]}, "run_times": {"this_property": ["Our DFT code, r²SCAN single point (20 atoms, 24 k-points): 15 s on 4 vCPUs (AMD EPYC).", "Our DFT code, HSE06 single point with band energies (20 atoms, 24 k-points, bands at 4 k-points): 3.3 min on 16 vCPUs (AMD EPYC).", "Our DFT code, r²SCAN single point with band energies (20 atoms, 54 k-points, bands at 4 k-points): 21 s on 4 vCPUs (AMD EPYC).", "Our DFT code, r²SCAN DFPT Γ-point phonons, permittivity and Born charges with their ground state (20 atoms, 36 k-points, further k-points of its own for the field's response): 2.5 min on 16 vCPUs (AMD EPYC).", "pydefect, finite-size charge corrections, 6 runs: 2 to 3 s each on 4 vCPUs (AMD EPYC), summing to 16 s.", "Its runs, timed or not, include those on the perfect crystal, and any on an element, but not those behind its hull of competing phases."]}}